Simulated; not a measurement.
{"molecule": "Mg(iPr)Cl", "what": "The cross section and rate for the ionisation of chloro(isopropyl)magnesium by electrons, with its polarisability, in the gas", "formula": "C3H7ClMg", "ligands": {"iPr": "isopropyl"}, "about": "Each species is calculated as one molecule in vacuum, in its lowest form found. Molecules are chosen to fill series, and some have never been made.", "series": ["The ions of M(iPr)Cl, in the gas", "The ions of MgClX, in the gas", "The ions of Mg(iPr)X, in the gas", "The ions of Mg(iPr)₂₋ₙClₙ, in the gas"], "method": {"structure": "The lowest form found of the neutral, a singlet, from starts that the learned potential OrbMol-v2 proposed. It was relaxed in ωB97X-D3(BJ), in PySCF.", "cross_section": "The binary-encounter-Bethe (BEB) model of Kim and Rudd (Phys. Rev. A 50, 3954), a formula with no fitted constant, on the binding and kinetic energies of Hartree–Fock orbitals from PySCF 2.15.1. Those are in def2-TZVP. The level with the largest share (98%) of the orbital that ωB97X-D3(BJ)'s ion lacks is moved to ωB97M-V's vertical ionisation energy, as is any that lies above that, and the others keep Hartree–Fock's energies, which are often too deep. The rates depend strongly on those levels, so they're rougher than the peak. It's the total over all the ions that a collision gives, but leaves out excitation followed by autoionisation. Orbitals of like energies are listed together. Atoms beyond Ne have that basis uncontracted, and SBKJC core potentials, after Huo and Kim (Chem. Phys. Lett. 319, 576). Ionisation from those cores is left out.", "on_G₀W₀'s_levels": "The same sum, on ωB97X-D3(BJ)'s orbitals in that basis, with their binding energies from PySCF's G₀W₀ (density-fitted, by analytic continuation), and with no level moved. Each estimates a band of the photoelectron spectrum, without spin–orbit coupling, though beyond about 20 eV a real band often breaks up into satellites. Levels that DFT puts deeper than 40 eV only keep DFT's energies, and are marked so. A level's make-up is Löwdin's, in the free atoms' orbitals.", "dipole_and_polarisability": "ωB97M-V without its VV10 term, in PySCF, with all electrons in x2c-TZVPPall and diffuse functions. The polarisability is the electronic part alone, from the dipole in small static fields."}, "checks_against_measurements": ["On 13 measured peak cross sections of main-group molecules (etchants, CO2 and halides of Si, Ga, Ge and Sn), BEB on Hartree–Fock's levels is off by a mean of 1.54 Å² (20.6%), and it misses the limits that were set beforehand (20% in values, 50% in their differences, and 85% of those with the right sign). Its mean signed error is -9.8%, and its largest is 3.71 Å². Its differences between related molecules are 38% off, and 10 of the 11 that are clearly not zero have the right sign. On those 13, BEB on G₀W₀'s levels is off by 22.7%, and misses the limits too. On 7 more (alcohols, oxides of nitrogen and C2H2), which are too few to judge, the two are off by 12.5% and 20.6%, or 16.1% and 19.5% with a rough value for SiMe4.", "The rates, and the cross sections away from the peak, aren't checked.", "On 240 measured photoelectron bands up to 20 eV, of 50 small closed-shell molecules with no metal (matched in order), G₀W₀ is off by a mean of 0.24 eV (1.6%) and at most 1.0 eV, which passes the limit of 3% that was set beforehand. On 58 measured first bands of closed shells, many with heavy atoms, G₀W₀ is off by a mean of 0.15 eV (1.3%) and at most 0.5 eV, which passes the limit of 3% that was set beforehand. Radicals' aren't checked.", "On 16 measured polarisabilities (of hydrides, halides, three metallocenes and OsO4), ωB97M-V is off by a mean of 0.31 Å³ (3.6%), which passes the limit of 6% that was set beforehand, as do its trends. It had no case like this one, so this counts as unchecked."], "vertical_ionisation_energy_eV": {"ωB97M-V": 8.78, "PBE0-D3(BJ)": 8.59, "r²SCAN-D4": 8.42, "B2GP-PLYP-D3(BJ)": 8.72, "CCSD(T)": 8.8}, "Hartree–Fock_orbitals_[binding_eV,kinetic_eV,electrons]": [[9.3, 26.5, 2, "moved to the ionisation energy"], [11.8, 21.6, 4], [12.7, 29.6, 2], [12.8, 34.0, 2], [13.0, 21.2, 2], [14.4, 26.8, 2], [14.9, 27.4, 2], [16.0, 23.5, 2], [16.4, 24.3, 2], [21.0, 33.1, 2], [25.1, 34.7, 2], [28.1, 15.0, 2], [28.2, 33.4, 2], [305.0, 435.9, 6]], "BEB_cross_section_Å²": {"10 eV": 0.249, "12 eV": 0.698, "15 eV": 2.41, "20 eV": 5.86, "30 eV": 10.4, "50 eV": 13.8, "70 eV": 14.3, "100 eV": 13.6, "200 eV": 10.5, "500 eV": 5.98, "1000 eV": 3.58}, "its_peak": {"eV": 68, "Å²": 14.3}, "BEB_rate_coefficient_for_Maxwellian_electrons_m³_per_s": {"kT = 2 eV": {"value": 4.5e-16, "with_the_methods'_highest_and_lowest_ionisation_energies": [4.5e-16, 5.3e-16]}, "kT = 3 eV": {"value": 3.4e-15, "with_the_methods'_highest_and_lowest_ionisation_energies": [3.4e-15, 3.7e-15]}, "kT = 5 eV": {"value": 2.1e-14, "with_the_methods'_highest_and_lowest_ionisation_energies": [2.1e-14, 2.2e-14]}, "kT = 10 eV": {"value": 1.1e-13, "with_the_methods'_highest_and_lowest_ionisation_energies": [1.1e-13, 1.1e-13]}}, "on_G₀W₀'s_levels": {"G₀W₀_levels_[binding_eV,kinetic_eV,electrons,make-up]": [[8.9, 27.2, 2, "65% C 2p"], [11.3, 21.7, 4, "99% Cl 3p"], [12.1, 30.2, 2, "56% C 2p, 39% H 1s"], [12.1, 34.5, 2, "76% C 2p, 21% H 1s"], [12.4, 21.1, 2, "86% Cl 3p"], [13.7, 27.4, 2, "59% C 2p, 38% H 1s"], [14.1, 28.2, 2, "68% C 2p, 29% H 1s"], [15.0, 23.8, 2, "67% C 2p, 28% H 1s"], [15.4, 24.8, 2, "68% C 2p, 27% H 1s"], [18.8, 33.9, 2, "33% C 2s, 32% C 2p"], [22.3, 35.6, 2, "49% C 2s, 35% H 1s"], [23.8, 15.6, 2, "90% Cl 3s"], [24.4, 33.6, 2, "60% C 2s, 24% H 1s"], [279.1, 435.5, 6, "99% C 1s", "DFT's"]], "BEB_cross_section_Å²": {"10 eV": 0.204, "12 eV": 0.754, "15 eV": 2.86, "20 eV": 6.68, "30 eV": 11.7, "50 eV": 15.2, "70 eV": 15.6, "100 eV": 14.8, "200 eV": 11.3, "500 eV": 6.4, "1000 eV": 3.83}, "its_peak": {"eV": 66, "Å²": 15.6}, "BEB_rate_coefficient_for_Maxwellian_electrons_m³_per_s": {"kT = 2 eV": 4.9e-16, "kT = 3 eV": 3.8e-15, "kT = 5 eV": 2.4e-14, "kT = 10 eV": 1.2e-13}, "agreement": "Its first level, at 8.94 eV, is 2% above ωB97M-V's vertical ionisation energy. Its peak is 9% above that on Hartree–Fock's levels, and its rate at kT = 3 eV is 13% above theirs."}, "in_ωB97M-V": {"dipole_moment_D": 2.3, "mean_polarisability_Å³": 11.8}, "atoms_in_ωB97X-D3(BJ)_Å": "Mg 0.000 0.000 0.000; C -2.228 -0.196 -2.033; C -0.727 0.122 -1.954; C -0.437 1.482 -2.605; H -2.592 -0.152 -3.069; H -2.825 0.523 -1.461; H -2.466 -1.194 -1.650; H -0.196 -0.644 -2.536; H 0.633 1.710 -2.641; H -0.926 2.302 -2.068; H -0.810 1.518 -3.638; Cl 0.742 -0.125 2.059", "run_times": ["ωB97X-D3(BJ) relaxations of a neutral species, with its vibrations, and its single points in four functionals and with spin–orbit coupling, and its ions at that structure, its Hartree–Fock orbitals and its dipole in small fields, in PySCF (12 atoms): 964 s on 4 vCPUs (AMD EPYC).", "ωB97X-D3(BJ) single points of a neutral and its cation, with the neutral's Hartree–Fock orbitals and G0W0 levels, in PySCF (12 atoms): 56 s on 4 vCPUs (Intel Xeon)."]}